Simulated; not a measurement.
{"property": "hyperfine couplings of a paramagnetic defect, as ESR and ENDOR would see them", "host": "monoclinic HfO₂", "formula": "HfO2", "defect": "Te on a site of O", "symbol": "Te_O", "charge": 1, "spin_S": "1/2", "lies_on": "site 2 of O's 2 kinds (3 Hf at a mean 2.08 Å in the crystal)", "method": "Every coupling is calculated by DFT, and not measured, in the plane-wave PAW program VASP 6.6.1 (a patched build), with the tensors as in Szász, Hornos, Marsman and Gali (Phys. Rev. B 88, 075202). Each is under its method's name: the screened hybrid HSE06; DD-PBE0, an unscreened hybrid with a share of 1/ε∞ = 0.22 of exact exchange (with ε∞ from r²SCAN in our DFT code); the meta-GGA r²SCAN; or the GGA PBEsol. With less exact exchange a trapped carrier tends to spread further. The cell has 144 sites, on r²SCAN's lattice from our DFT code, with the Γ point alone, a cutoff of 400 eV and the PAW files Hf_sv, O and Te_GW. The starting structure and the spin came from an earlier search over sites, shapes and spins, in r²SCAN and HSE06 in our DFT code. HSE06 relaxed it at that spin, aiming at forces under 0.05 eV/Å. Each method was then made self-consistent at that one structure and spin, from HSE06's orbitals. The contact term includes VASP's perturbative term for the core's polarisation at O, which VASP finds with a GGA's potential in every method. It leaves out the frozen core's polarisation at Hf and Te. No quadrupole coupling is given for Hf, as the field gradient there depends too much on the PAW file or on spin–orbit coupling. The calculation is scalar-relativistic, with no spin–orbit coupling, and so has no g shift and no orbital term. It has no vibrations either. Nuclear spins, moments and abundances are from EasySpin's table, after Stone (IAEA INDC(NDS)-0658 and 0650).", "lab_check": "For nuclei other than transition-metal guests' own, the method passed its check against 73 measured couplings of 45 centres: HSE06's median error in a coupling's size was 7%, with 65 within 30%. DD-PBE0's was 7%, r²SCAN's 10% and PBEsol's 19%. HSE06's median error in 16 measured quadrupole couplings' sizes was 8%, and 58 of 71 centres had the point group of their source's model. Signs weren't checked, and many of the measured values were read from abstracts or from others' tables. Another 8 measured centres have no finished calculation.", "known_error": "In tests in HSE06 on a few centres, the largest coupling of the atom with the most spin changed by up to 7% in a cell twice as large (5 centres, in SiC, AlN, Si₃N₄ and HfO₂), by up to 3% with a higher cutoff and finer grids (9 centres), and by under 1% when relaxed further (10). In the first two of those tests, weaker couplings changed by up to 11% and 6%. All of those were at the Γ point. For five more centres in smaller cells of InGaZnO₄, In₂O₃ and ZnO, three of them at a mean-value point, the higher cutoff and finer grids changed none by over 4%. In narrower gaps the spin reaches further, and the errors are larger: for Se⁺ in Si, in PBEsol, 512 sites on a mesh changed the nearest Si's coupling by about 20%, and a weaker one by over a factor of two. Each PAW file was tested on a few small radicals or free ions, against all-electron X2C in PySCF in the same functional, with the coupling's operator by our own code. Each isotope below has VASP's error in a for the worst test with s-like spin, and for the worst with pure p or d spin, whose a comes from polarisation alone, where there was such a test. Those errors are percentages of the all-electron HSE06 value, and a positive one lies on the side away from zero. With p or d spin, much of r²SCAN's and PBEsol's difference from HSE06 in a is this error in the core's treatment, so b and the atoms' spins compare the functionals more fairly. The field gradients weren't tested in that way. Quadrupole couplings of B, Zn, Ga, Ge and In may be somewhat off. Searching 47 defects again, with three times the random moves, found a state that was over 0.1 eV lower at 5 of their 154 stable charges (3%), all in oxides.", "definitions": "Couplings are for H = S·A·I, with the state's whole spin S, and include the sign of the isotope's magnetic moment. The isotropic part a is the contact term. The axial part b is half of the dipolar principal value of largest size, so an axial tensor has a + 2b along its axis and a − b across it. At g = 2, 28.0 MHz splits a line by 1 mT. Vzz is the electric field gradient's principal value of largest size, and η is |Vxx − Vyy|/|Vzz|. In the methods other than HSE06, b and Vzz are from the principal values whose axes lie nearest to HSE06's. An atom's spin is the net spin, in electrons, of all the space that is nearer to it than to any other atom, so a vacancy's is shared among its neighbours. The parts by angular momentum are those within its PAW sphere, which misses much of a diffuse orbital and can take in some of a neighbour's. Places are in Å from the defect's middle. They and the axes are in the Cartesian frame of the primitive cell below. A small v is a vacancy.", "notes": ["In the search this charge was never the lowest, at any Fermi level in the gap, so it would be seen only out of equilibrium, as after light or irradiation.", "A list of an atom's neighbours stops at twelve, so more can lie within its range of lengths."], "structure_in_HSE06": {"in_words": "One Te lies between the sites, with 8 O at 2.43 to 2.98 Å and 4 Hf at 2.58 to 2.93 Å. A 3-fold site of O is empty, 1.09 Å from the Te.", "atoms_as_element_x_y_z_spin": ["Te -0.09 0.29 0.46 0.47", "Hf -0.64 0.41 -2.42 0.02", "Hf -1.31 -2.09 0.34 0.10", "O 0.82 2.54 0.40 0.14", "O -2.14 -0.83 -1.38 0.00", "Hf 2.32 0.86 -0.24 -0.01", "O 1.19 1.38 -2.05 0.02", "O -0.53 -1.44 2.39 0.10", "O 0.53 -1.14 -2.99 0.00", "O 0.59 -2.81 0.50 0.03", "Hf -1.52 0.35 2.90 -0.01", "O -2.23 1.86 1.48 0.02", "O -1.73 1.95 -1.19 0.06", "O 2.61 -0.67 1.21 0.01", "O 0.20 1.48 3.16 0.00", "O -2.77 -0.76 1.26 0.00"]}, "spin_on_all_atoms_by_element": {"HSE06": {"Hf": 0.12, "O": 0.41, "Te": 0.47}, "DD-PBE0": {"Hf": 0.12, "O": 0.42, "Te": 0.46}, "r²SCAN": {"Hf": 0.12, "O": 0.43, "Te": 0.45}, "PBEsol": {"Hf": 0.14, "O": 0.45, "Te": 0.42}}, "isotopes": {"¹²⁵Te": {"I": "1/2", "γ/2π_MHz/T": -13.545, "natural_abundance_percent": 7.07, "tests_on_radicals": {"with s-like spin": {"all_electron_a_in_HSE06_MHz": -3150, "VASP's_error_percent": {"HSE06": -4, "r²SCAN": -17, "PBEsol": 0}}, "with pure p spin": {"all_electron_a_in_HSE06_MHz": 307, "VASP's_error_percent": {"HSE06": 92, "r²SCAN": 212, "PBEsol": 50}}, "VASP's_error_in_b_in_HSE06_percent": 3}}, "¹⁷⁷Hf": {"I": "7/2", "γ/2π_MHz/T": 1.728, "Q_barn": 3.37, "natural_abundance_percent": 18.6, "tests_on_radicals": {"with pure d spin": "none", "with s-like spin": {"all_electron_a_in_HSE06_MHz": 511, "VASP's_error_percent": {"HSE06": 10, "r²SCAN": 10, "PBEsol": 12}}, "VASP's_error_in_b_in_HSE06_percent": -7}}, "¹⁷O": {"I": "5/2", "γ/2π_MHz/T": -5.774, "Q_barn": -0.0256, "natural_abundance_percent": 0.038, "tests_on_radicals": {"with s-like spin": {"all_electron_a_in_HSE06_MHz": -275, "VASP's_error_percent": {"HSE06": 3, "r²SCAN": 15, "PBEsol": 6}}, "with pure p spin": {"all_electron_a_in_HSE06_MHz": -58.8, "VASP's_error_percent": {"HSE06": 5, "r²SCAN": 69, "PBEsol": 19}}, "VASP's_error_in_b_in_HSE06_percent": 2}}}, "about_the_shells": "No symmetry was imposed on the runs. The approximate point group has those of the crystal's operations that keep the nearby atoms within 0.07 Å (0.2 Å in a flexible network, if its bonds match), and the main spins and their couplings within 15%, in HSE06 or on a mesh if one was run. Spins and tensors are averaged over it, since the supercell and its k-point often have less symmetry than the defect. Where they split like nuclei by more than that, the group found is too low. A shell is the nuclei of one element that lie about as far from the defect's middle and whose principal values match within about 5% of the largest, by symmetry or by chance. Its values are their mean, and its place, neighbours and axis are those of one of them. Only the defect's own atoms, those with the most spin and the most strongly coupled are given, and none that lies nearly as close to the defect's image in the next cell. The values are for one frozen structure, whose spin can be gathered on fewer atoms than ESR finds. A real centre that hops or tunnels between like distortions shows their average, and one on another of the host's sites may differ.", "approximate_point_group": "C1", "shells": [{"nucleus": "¹²⁵Te", "count": 1, "role": "the defect's own and the one with the most spin in HSE06", "place_Å": "-0.09 0.29 0.46", "neighbours": "2 O at 2.43 to 2.63 Å and 4 Hf at 2.58 to 2.93 Å", "spin_on_each_atom": {"HSE06": 0.469, "DD-PBE0": 0.464, "r²SCAN": 0.45, "PBEsol": 0.417}, "spin_in_its_sphere_in_HSE06": {"s": 0.012, "p": 0.433, "d": 0.019}, "isotropic_a_MHz": {"HSE06": -80.5, "DD-PBE0": -62.4, "PBEsol": -88.6}, "axial_b_MHz": {"HSE06": -743, "DD-PBE0": -736, "r²SCAN": -715, "PBEsol": -663}, "principal_values_in_HSE06_MHz": [-1567, 675, 651], "axis_of_b_in_HSE06": "-0.16 0.92 -0.35"}, {"nucleus": "¹⁷⁷Hf", "count": 1, "place_Å": "-1.31 -2.09 0.34", "from_the_nearest_atom_with_the_most_spin_Å": 2.68, "neighbours": "6 O at 2.02 to 2.29 Å and 1 Te at 2.68 Å", "spin_on_each_atom": {"HSE06": 0.103, "DD-PBE0": 0.102, "r²SCAN": 0.105, "PBEsol": 0.098}, "spin_in_its_sphere_in_HSE06": {"s": 0.003, "p": 0.007, "d": 0.06}, "isotropic_a_MHz": {"HSE06": 95.4, "DD-PBE0": 95.0, "r²SCAN": 96.2, "PBEsol": 85.0}, "axial_b_MHz": {"HSE06": 12.0, "DD-PBE0": 12.0, "r²SCAN": 11.8, "PBEsol": 11.4}, "principal_values_in_HSE06_MHz": [119, 84.3, 82.5], "axis_of_b_in_HSE06": "0.52 0.85 -0.14"}, {"nucleus": "¹⁷O", "count": 1, "place_Å": "0.82 2.54 0.40", "from_the_nearest_atom_with_the_most_spin_Å": 2.43, "neighbours": "3 Hf at 2.09 to 2.34 Å", "spin_on_each_atom": {"HSE06": 0.138, "DD-PBE0": 0.138, "r²SCAN": 0.139, "PBEsol": 0.135}, "spin_in_its_sphere_in_HSE06": {"s": 0.007, "p": 0.115}, "isotropic_a_MHz": {"HSE06": -51.0, "DD-PBE0": -49.4, "r²SCAN": -55.1, "PBEsol": -39.6}, "core's_part_of_a_in_HSE06_MHz": 19.1, "axial_b_MHz": {"HSE06": -22.6, "DD-PBE0": -22.4, "r²SCAN": -22.5, "PBEsol": -20.8}, "principal_values_in_HSE06_MHz": [-96.1, -28.6, -28.2], "axis_of_b_in_HSE06": "0.50 0.87 0.01", "quadrupole_coupling_eQVzz/h_MHz": {"HSE06": 1.7, "DD-PBE0": 1.69, "r²SCAN": 1.65, "PBEsol": 1.68}, "η_in_HSE06": 0.13}, {"nucleus": "¹⁷O", "count": 1, "place_Å": "-0.53 -1.44 2.39", "from_the_nearest_atom_with_the_most_spin_Å": 2.63, "neighbours": "3 Hf at 2.04 to 2.29 Å", "spin_on_each_atom": {"HSE06": 0.103, "DD-PBE0": 0.103, "r²SCAN": 0.105, "PBEsol": 0.109}, "spin_in_its_sphere_in_HSE06": {"s": 0.003, "p": 0.083}, "isotropic_a_MHz": {"HSE06": -24.1, "DD-PBE0": -23.2, "r²SCAN": -28.2, "PBEsol": -16.9}, "core's_part_of_a_in_HSE06_MHz": 14.0, "axial_b_MHz": {"HSE06": -16.6, "DD-PBE0": -16.6, "r²SCAN": -16.8, "PBEsol": -16.4}, "principal_values_in_HSE06_MHz": [-57.2, -7.7, -7.41], "axis_of_b_in_HSE06": "-0.30 -0.60 0.74", "quadrupole_coupling_eQVzz/h_MHz": {"HSE06": -0.63, "DD-PBE0": -0.61, "r²SCAN": -0.55, "PBEsol": -0.52}, "η_in_HSE06": 0.63}, {"nucleus": "¹⁷O", "count": 1, "place_Å": "-1.73 1.95 -1.19", "from_the_nearest_atom_with_the_most_spin_Å": 2.85, "neighbours": "4 Hf at 2.17 to 2.26 Å", "spin_on_each_atom": {"HSE06": 0.061, "DD-PBE0": 0.061, "r²SCAN": 0.062, "PBEsol": 0.062}, "spin_in_its_sphere_in_HSE06": {"s": 0.004, "p": 0.039}, "isotropic_a_MHz": {"HSE06": -31.9, "DD-PBE0": -31.5, "r²SCAN": -34.5, "PBEsol": -27.2}, "core's_part_of_a_in_HSE06_MHz": 6.29, "axial_b_MHz": {"HSE06": -7.96, "DD-PBE0": -7.99, "r²SCAN": -8.33, "PBEsol": -8.04}, "principal_values_in_HSE06_MHz": [-47.9, -24.0, -24.0], "axis_of_b_in_HSE06": "-0.60 0.60 -0.54", "quadrupole_coupling_eQVzz/h_MHz": {"HSE06": -0.64, "DD-PBE0": -0.63, "r²SCAN": -0.63, "PBEsol": -0.6}, "η_in_HSE06": 0.85}, {"nucleus": "¹⁷⁷Hf", "count": 1, "place_Å": "-0.64 0.41 -2.42", "from_the_nearest_atom_with_the_most_spin_Å": 2.93, "neighbours": "6 O at 2.02 to 2.26 Å and 1 Te at 2.93 Å", "spin_on_each_atom": {"HSE06": 0.024, "DD-PBE0": 0.024, "r²SCAN": 0.024, "PBEsol": 0.026}, "spin_in_its_sphere_in_HSE06": {"p": 0.001, "d": 0.013}, "isotropic_a_MHz": {"HSE06": 12.7, "DD-PBE0": 13.0, "r²SCAN": 11.9, "PBEsol": 13.6}, "axial_b_MHz": {"HSE06": 1.77, "DD-PBE0": 1.81, "r²SCAN": 1.68, "PBEsol": 1.82}, "principal_values_in_HSE06_MHz": [16.3, 11.1, 10.8], "axis_of_b_in_HSE06": "0.27 -0.13 0.95"}, {"nucleus": "¹⁷O", "count": 1, "place_Å": "0.59 -2.81 0.50", "from_the_nearest_atom_with_the_most_spin_Å": 3.18, "neighbours": "3 Hf at 2.05 to 2.16 Å", "spin_on_each_atom": {"HSE06": 0.033, "DD-PBE0": 0.033, "r²SCAN": 0.033, "PBEsol": 0.033}, "spin_in_its_sphere_in_HSE06": {"s": 0.001, "p": 0.016}, "isotropic_a_MHz": {"HSE06": -9.16, "DD-PBE0": -9.03, "r²SCAN": -11.1, "PBEsol": -7.51}, "core's_part_of_a_in_HSE06_MHz": 2.6, "axial_b_MHz": {"HSE06": -3.41, "DD-PBE0": -3.42, "r²SCAN": -3.6, "PBEsol": -3.28}, "principal_values_in_HSE06_MHz": [-16.0, -5.88, -5.62], "axis_of_b_in_HSE06": "0.18 0.96 -0.23", "quadrupole_coupling_eQVzz/h_MHz": {"HSE06": -0.96, "DD-PBE0": -0.93, "r²SCAN": -0.81, "PBEsol": -0.79}, "η_in_HSE06": 0.46}, {"nucleus": "¹⁷O", "count": 1, "place_Å": "-2.23 1.86 1.48", "from_the_nearest_atom_with_the_most_spin_Å": 2.84, "neighbours": "4 Hf at 2.08 to 2.33 Å", "spin_on_each_atom": {"HSE06": 0.016, "DD-PBE0": 0.016, "r²SCAN": 0.016, "PBEsol": 0.016}, "spin_in_its_sphere_in_HSE06": {"s": 0.001, "p": 0.01}, "isotropic_a_MHz": {"HSE06": -9.62, "DD-PBE0": -9.44, "r²SCAN": -10.2, "PBEsol": -7.86}, "core's_part_of_a_in_HSE06_MHz": 1.52, "axial_b_MHz": {"HSE06": -2.14, "DD-PBE0": -2.13, "r²SCAN": -2.28, "PBEsol": -2.04}, "principal_values_in_HSE06_MHz": [-13.9, -7.53, -7.44], "axis_of_b_in_HSE06": "0.77 -0.43 -0.47", "quadrupole_coupling_eQVzz/h_MHz": {"HSE06": -1.24, "DD-PBE0": -1.24, "r²SCAN": -1.23, "PBEsol": -1.19}, "η_in_HSE06": 0.43}], "agreement_between_methods": {"about": "Each is against HSE06. The overlap is 1 − Σ|s − s′|/Σ(|s| + |s′|) over all atoms, and is 1 where their spins are the same. The counts and the mean are over the shells above that have a principal value of 5 MHz or more in HSE06, and the mean is of the changes' sizes, in the principal value whose axis lies nearest to that of HSE06's largest. DD-PBE0 has nearly HSE06's share of exact exchange in this host, so their agreement is little test.", "DD-PBE0": {"overlap_of_the_atoms'_spins": 0.99, "shells_with_the_same_sign_of_a": "8 of 8", "same_strongest_shell": true, "mean_change_in_the_largest_principal_value_percent": 1}, "r²SCAN": {"overlap_of_the_atoms'_spins": 0.98, "shells_with_the_same_sign_of_a": "7 of 8", "same_strongest_shell": true, "mean_change_in_the_largest_principal_value_percent": 7}, "PBEsol": {"overlap_of_the_atoms'_spins": 0.94, "shells_with_the_same_sign_of_a": "8 of 8", "same_strongest_shell": true, "mean_change_in_the_largest_principal_value_percent": 11}}, "host_crystal": {"space_group": "P2_1/c", "primitive_cell_Å": ["5.1136 0.0000 -0.0068", "0.0000 5.1816 0.0000", "-0.8647 0.0000 5.2237"], "supercell_matrix": [[-1, 2, -1], [1, 2, 1], [2, -1, -1]], "nearest_image_Å": 12.4}, "run_times": ["a rough start in PBEsol or PBEsol+U, an HSE06 relaxation, and the couplings in HSE06 and then in the three other methods, in VASP (144 atoms): 8,330 s on 16 vCPUs (AMD EPYC)."]}